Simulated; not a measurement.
{"formula": "ZnSn2Bi", "space_group": "R3m", "property": "orbital make-up of the electronic states", "method": {"name": "r²SCAN+rVV10, with Löwdin's projections of the states", "program": "our DFT code", "known_error": "In our tests on 61 crystals, our DFT code and VASP agreed within 0.05 eV on a centre and 1 point on a share nine times in ten, but another choice of orbitals often changes a share by 10 to 60% of itself, and typically moves a centre by 0.1 eV, or by 0.3 for an early metal's d and 0.7 for a metal's p."}, "notes": ["Our DFT code projects the states on free atoms' orbitals, made orthogonal by Löwdin's method, and our own script averages over energy, so counts and shares are approximate.", "A shell's centre is the mean energy of the middle 80% of its filled states, over all its element's atoms, and its marks are the means around their 10% and 90% points. Its count includes its share of the bonds, so a formally empty shell has one too.", "In our tests against measurement (in arXiv:1505.05245 and arXiv:2007.11150), r²SCAN put the d states of Zn and Cd 1.6 to 3.2 eV too high.", "Energies are from the Fermi level, and states are counted down to −17 eV. A shell may have gaps between its marks, so its centre is a mean and needn't be a level. Weight in a distant band can pull a mark far out, and the centre too.", "Densities of states are of both spins, and are converged to about 5%, except beside narrow peaks and in dips. Those at the Fermi level are averaged over about 0.1 eV, so beside a steep edge they take in its tail.", "The rest of the states lies in shells that aren't named, such as most elements' outer s, or in no orbital, as between the atoms. Most metals' empty p shells aren't projected on, so their neighbours' counts and shares take in part of that weight.", "These states are calculated without spin–orbit coupling, which would split Bi 6p and Sn 5p."], "values": {"filled_shells": {"Zn 3d": {"electrons_per_atom": 9.9, "centre_eV": -7.71, "lower_mark_eV": -8.1, "upper_mark_eV": -7.4}, "Sn 5s": {"electrons_per_atom": 1.7, "centre_eV": -6.88, "lower_mark_eV": -9.8, "upper_mark_eV": -2.1}, "Sn 5p": {"electrons_per_atom": 2.7, "centre_eV": -3.05, "lower_mark_eV": -8.4, "upper_mark_eV": -0.6}, "Bi 6s": {"electrons_per_atom": 1.8, "centre_eV": -10.87, "lower_mark_eV": -12.2, "upper_mark_eV": -5.2}, "Bi 6p": {"electrons_per_atom": 3.1, "centre_eV": -2.87, "lower_mark_eV": -7.3, "upper_mark_eV": -0.6}}, "states_at_the_fermi_level_per_eV_per_atom": 0.37, "mean_states_per_eV_per_atom_in_ranges_from_the_fermi_level": {"−1.5 to 0 eV": 0.47, "−0.3 to 0 eV": 0.37, "0 to 0.3 eV": 0.42, "0 to 1.5 eV": 0.44}, "shares_at_the_fermi_level_percent": {"Sn 5p": 51, "Bi 6p": 27, "Sn 5s": 9, "Bi 6s": 2, "Zn 3d": 1, "the rest": 11}, "states_at_the_fermi_level_per_eV_per_atom_of_its_element": {"Zn 3d": 0.009, "Sn 5s": 0.065, "Sn 5p": 0.38, "Bi 6s": 0.036, "Bi 6p": 0.39}}, "structure": {"cell": {"a": 4.349, "c": 19.518}, "sites": [["Zn", "3a", 0, 0, 0], ["Sn", "3a", 0, 0, 0.3953], ["Sn", "3a", 0, 0, 0.5984], ["Bi", "3a", 0, 0, 0.8332]], "relaxed_in": "r²SCAN+rVV10", "starting_structure": "a calculated one from the Alexandria database"}, "ground_state": {"method": "r²SCAN+rVV10", "program": "our DFT code", "energy_above_hull_meV_per_atom": 144, "magnetic_order": "none"}, "notes_on_the_results": {"notes": ["Within 1.5 eV of the Fermi level the density of states, per eV and atom and averaged over about 0.1 eV, is highest (0.55) at −1.20 eV. Within 1.5 eV of the Fermi level it is lowest (0.36) at −0.10 eV."]}, "run_times": {"this_property": ["Our DFT code, r²SCAN+rVV10 single point with density of states (4 atoms, 10×10×10 k-mesh, 18×18×18 k-mesh for the density of states): 28 s on 16 vCPUs (AMD EPYC)."]}}